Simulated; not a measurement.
{"formula": "CaMgAu4", "space_group": "P6/mmm", "property": "relaxed structure and formation energy", "method": {"name": "r²SCAN", "program": "dft", "known_error": "On alloys and other crystals with few anions or none in our tests, it missed measured formation enthalpies by 0.05 eV per atom and volumes by 1.5% on average. Its competing phases and elements may have used any of our builds. Put on one zero, their energies agreed within 0.13 meV per atom in nine of ten, but about one magnetic run in fifty ended in another state."}, "notes": ["A learned potential took the relaxation's first steps, and DFT finished it. No distortion of lower symmetry was looked for, except any that an order of spins or orbitals brings, so the crystal may be unstable against one.", "The values with spin–orbit coupling rest on a further run, with no atom moved. All the others leave it out.", "The hull is built from a list of measured and predicted phases of these elements, in the same method. Most of those were relaxed by a learned potential and then loosely by DFT, which in a few left the potential's cell as it was.", "In our tests the cohesive energies of 22 transition metals missed by 0.4 eV per atom on average, and a compound carries its elements' errors in proportion.", "The states at the Fermi level are averaged over about 0.1 eV.", "The formation energy is relative to fcc Ca, hcp Mg and fcc Au.", "Our list of phases has no other structure of this formula, so none was compared."], "structure": {"cell": {"a": 4.646, "c": 6.659}, "sites": [["Ca", "1a", 0, 0, 0], ["Mg", "1b", 0, 0, 0.5], ["Au", "4h", "1/3", "2/3", 0.2762]], "relaxed_in": "r²SCAN", "before_relaxation": {"source": "a calculated one from the Alexandria database", "space_group": "P6/mmm", "cell": {"a": 4.697, "c": 6.694}, "sites": [["Ca", "1a", 0, 0, 0], ["Mg", "1b", 0, 0, 0.5], ["Au", "4h", "1/3", "2/3", 0.2745]]}}, "values": {"formation_energy_eV_per_atom": -0.548, "energy_above_hull_meV_per_atom": 82, "cohesive_energy_eV_per_atom": 3.46, "band_gap_eV": 0.0, "states_at_fermi_level_per_eV_per_atom": 0.32, "unenhanced_sommerfeld_coefficient_mJ_per_K2_per_mol_of_atoms": 0.76, "density_g_per_cm3": 11.37, "volume_Å3_per_atom": 20.75, "magnetic_order": "none", "formation_energy_with_spin_orbit_eV_per_atom": -0.549, "band_gap_with_spin_orbit_eV": 0.0, "states_at_fermi_level_with_spin_orbit_per_eV_per_atom": 0.35, "dimensions_of_bonding": 3, "is_polar": false, "nearest_neighbours_Å": {"Au–Au": 2.68, "Mg–Au": 3.07, "Ca–Au": 3.25}, "neighbours": {"Ca": "12 Au at 3.25 Å and 2 Mg at 3.33 Å", "Mg": "12 Au at 3.07 Å and 2 Ca at 3.33 Å", "Au": "4 Au (3 at 2.68 and 1 at 2.98 Å), 3 Mg at 3.07 Å and 3 Ca at 3.25 Å"}, "lowest_mixture_of_other_formulas": [{"formula": "Ca2Mg3Au9", "space_group": "C222", "share_of_atoms": 0.583, "formation_energy_eV_per_atom": -0.629, "structure_is_by_analogy": true}, {"formula": "CaMgAu5", "space_group": "I-4m2", "share_of_atoms": 0.292, "formation_energy_eV_per_atom": -0.572, "structure_is_from": "our own calculations"}, {"formula": "CaAu2", "space_group": "Imma", "share_of_atoms": 0.125, "formation_energy_eV_per_atom": -0.763, "structure_is_from": "the Materials Project"}], "energy_above_that_mixture_meV_per_atom": 82}, "notes_on_the_results": {"notes": ["No lower state came from starting with parallel spins."]}, "run_times": {"relaxation_and_ground_state": ["The learned potential PET-MAD, first guess at the structure, which DFT may not use (6 atoms): 12 s on 4 vCPUs (AMD EPYC).", "r²SCAN single point, 5 runs (6 atoms): from 7 s (384 k-points, spin-polarised, light settings) to 12 s (968 k-points) on 4 vCPUs (AMD EPYC), summing to 46 s.", "r²SCAN relaxation (6 atoms, 384 k-points, 5 steps): 12 s on 4 vCPUs (AMD EPYC).", "r²SCAN relaxation (6 atoms, 968 k-points, 5 steps): 11 s on 16 vCPUs (AMD EPYC).", "r²SCAN single point with band energies (6 atoms, 486 k-points, bands at 152 k-points): 15 s on 4 vCPUs (Intel Xeon).", "r²SCAN single point with density of states (6 atoms, 245 k-points, 1,960-point k-mesh for the density of states): 14 s on 4 vCPUs (Intel Xeon).", "r²SCAN+SOC single point with density of states (6 atoms, 245 k-points, 1,960-point k-mesh for the density of states): 14 s on 16 vCPUs (AMD EPYC).", "Together these used 13 vCPU-minutes."]}}